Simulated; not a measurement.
{"material": "amorphous Y₀.₇Ga₀.₃O₁.₅ on InAs", "family": "amorphous insulators on silicon, germanium and other cubic channels", "design": {"channel": "InAs", "host": "Y", "guest": "Ga", "share": 0.3, "nitrogen": 0}, "what": "one periodic stack of amorphous Y₀.₇Ga₀.₃O₁.₅ and InAs(001), with two interfaces", "formula": "Ga18In48Y42As40O102", "method": "A stack is periodic, with two abrupt interfaces on InAs(001), and has no native oxide, interlayer, hydrogen or fixed charge. Both of the channel's faces end in In. The insulator has just enough extra anions to take the electrons of the faces' cut bonds. The insulator was melted and quenched between the faces by the learned potential PET-MAD, with every mass set to 25 u, under restraints that keep the channel whole, its back bonds free of anions, the anions apart and the film unpolarised. Then r²SCAN relaxed it for up to about eight steps at one k-point, with the channel's inner planes held, and lined up the two sides by the potentials at their atoms. The insulator's edges are medians over 6 cells of the glass alone, which PET-MAD quenched and r²SCAN relaxed. They are from PBE0 with 1/ε∞ of exact exchange, in one snapshot of PET-MAD's zero-point and 300 K vibrations. The channel's edges are HSE06's at r²SCAN's lattice, with the valence edge raised as spin–orbit coupling raises r²SCAN's. The code is our DFT code, but for the channel's lattice and spin–orbit shift and the glass's ε∞, which are VASP's.", "check_against_measurements": {"summary": "This method failed its check, against internal photoemission from one group on 12 channels and photoemission from seven groups on silicon. Between channels, a change in the insulator's conduction edge over the channel's valence edge was 0.68 eV off (root mean square), where 0.5 was allowed and predicting no change gives 0.70. A change of insulator was 0.69 eV off for electrons, against 0.64, and 0.87 for holes, against 0.92. Without silica, both were about twice as far off as predicting no change. Against internal photoemission, the conduction edges of insulators other than silica lay 0.5 eV too low on silicon, on average, and 0.5 eV too high on germanium. Barriers for holes were 0.7 eV too high on average, and Al₂O₃'s and HfO₂'s on silicon 0.9 to 2.3 eV too high. Nine of the alloy channels weren't compared, SiGe among them. The channel's gap, which the barrier for electrons subtracts, is unchecked, as are the density, the permittivity and the bonds.", "properties": {}}, "caveats": ["The potential feels no long-range field, and it sets where the ions near the interface end up, and so the interface's dipole. Melting eight pairs again in r²SCAN moved their mean barriers by up to 0.7 eV, and the standard errors leave that out.", "A stack has a gap if r²SCAN gives it over 0.3 eV at its one k-point. The others are averaged in, and the mean is unsound if they are the majority.", "By our own rule, a cell is partly crystallised if its cations' strongest Bragg peak is over half a perfect crystal's. Glassy ones have 0.15 to 0.4 of it, and some lie between.", "The hybrid's gaps of these glasses can miss those of real films by about 2 eV either way. Silica's is 9.9 eV against a measured 8.9 (Afanas'ev and Stesmans, 2000)."], "this_stack": {"electron_barrier_ev": 3.277, "hole_barrier_ev": 2.019, "r2scan_gap_at_one_k_point_ev": 0.931}, "mean_of_all_stacks": {"electron_barrier_ev": 2.841, "hole_barrier_ev": 2.455, "percent_with_a_gap": 100.0}, "partly_crystallised": false, "strongest_bragg_peak_of_the_cations": 0.219, "mean_atom_of_the_channel_faces": {"bonds_to_insulator_anions": 2.125, "bonds_to_insulator_cations": 0.25, "bonds_along_the_face": 0.0, "share_with_under_four_bonds": 0.188}, "largest_force_left_ev_angstrom": 0.059, "quench_ps": 13.8, "structure_from_learned_potential": {"lattice_angstrom": [[12.219, 0.0, 0.0], [0.0, 12.219, 0.0], [0.0, 0.0, 34.061]], "sites_fractional": [["In", 0.0015, 0.9791, 0.4548], ["In", 0.2696, 0.3, 0.4493], ["In", 0.9809, 0.5516, 0.4592], ["In", 0.2489, 0.7167, 0.4521], ["In", 0.5014, 0.0158, 0.4389], ["In", 0.7757, 0.2891, 0.454], ["In", 0.5087, 0.5315, 0.435], ["In", 0.7686, 0.7473, 0.4644], ["As", 0.1136, 0.3995, 0.4117], ["As", 0.3639, 0.1425, 0.4023], ["As", 0.138, 0.872, 0.4088], ["As", 0.3694, 0.6379, 0.3947], ["As", 0.6274, 0.3729, 0.4025], ["As", 0.883, 0.1311, 0.413], ["As", 0.6343, 0.8715, 0.4086], ["As", 0.8676, 0.6444, 0.4028], ["In", 0.004, 0.2545, 0.3631], ["In", 0.2492, 0.0012, 0.3593], ["In", 0.005, 0.7567, 0.3598], ["In", 0.2438, 0.4949, 0.3582], ["In", 0.5014, 0.2506, 0.3569], ["In", 0.7534, 0.0033, 0.3627], ["In", 0.5122, 0.7652, 0.3575], ["In", 0.7553, 0.5049, 0.359], ["As", 0.125, 0.125, 0.3139], ["As", 0.375, 0.375, 0.3139], ["As", 0.125, 0.625, 0.3139], ["As", 0.375, 0.875, 0.3139], ["As", 0.625, 0.125, 0.3139], ["As", 0.875, 0.375, 0.3139], ["As", 0.625, 0.625, 0.3139], ["As", 0.875, 0.875, 0.3139], ["In", 0.0, 0.0, 0.269], ["In", 0.25, 0.25, 0.269], ["In", 0.0, 0.5, 0.269], ["In", 0.25, 0.75, 0.269], ["In", 0.5, 0.0, 0.269], ["In", 0.75, 0.25, 0.269], ["In", 0.5, 0.5, 0.269], ["In", 0.75, 0.75, 0.269], ["As", 0.125, 0.375, 0.2242], ["As", 0.375, 0.125, 0.2242], ["As", 0.125, 0.875, 0.2242], ["As", 0.375, 0.625, 0.2242], ["As", 0.625, 0.375, 0.2242], ["As", 0.875, 0.125, 0.2242], ["As", 0.625, 0.875, 0.2242], ["As", 0.875, 0.625, 0.2242], ["In", 0.0, 0.25, 0.1794], ["In", 0.25, 0.0, 0.1794], ["In", 0.0, 0.75, 0.1794], ["In", 0.25, 0.5, 0.1794], ["In", 0.5, 0.25, 0.1794], ["In", 0.75, 0.0, 0.1794], ["In", 0.5, 0.75, 0.1794], ["In", 0.75, 0.5, 0.1794], ["As", 0.125, 0.125, 0.1345], ["As", 0.375, 0.375, 0.1345], ["As", 0.125, 0.625, 0.1345], ["As", 0.375, 0.875, 0.1345], ["As", 0.625, 0.125, 0.1345], ["As", 0.875, 0.375, 0.1345], ["As", 0.625, 0.625, 0.1345], ["As", 0.875, 0.875, 0.1345], ["In", 0.0089, 0.9906, 0.0915], ["In", 0.251, 0.2522, 0.0885], ["In", 0.998, 0.5016, 0.0891], ["In", 0.2488, 0.7476, 0.0891], ["In", 0.5026, 0.9987, 0.0916], ["In", 0.7595, 0.2438, 0.0916], ["In", 0.5026, 0.4964, 0.0897], ["In", 0.7506, 0.7436, 0.0903], ["As", 0.1183, 0.3725, 0.0412], ["As", 0.3894, 0.1323, 0.0428], ["As", 0.1028, 0.852, 0.0418], ["As", 0.381, 0.6263, 0.0419], ["As", 0.6259, 0.3586, 0.0483], ["As", 0.9047, 0.1337, 0.0492], ["As", 0.6146, 0.8622, 0.0488], ["As", 0.8597, 0.6077, 0.0428], ["In", 0.997, 0.2558, 0.9901], ["In", 0.265, 0.9732, 0.0219], ["In", 0.9353, 0.7443, 0.99], ["In", 0.2317, 0.5169, 0.0034], ["In", 0.5712, 0.1981, 0.9999], ["In", 0.7697, 0.9906, 0.0244], ["In", 0.4742, 0.7685, 0.9925], ["In", 0.7562, 0.4512, 0.9974], ["O", 0.2836, 0.8528, 0.8171], ["Y", 0.3638, 0.6773, 0.6084], ["O", 0.1162, 0.6457, 0.4824], ["O", 0.4691, 0.353, 0.5471], ["Ga", 0.5845, 0.5616, 0.8194], ["Y", 0.1302, 0.1692, 0.8839], ["O", 0.8561, 0.1032, 0.797], ["O", 0.6422, 0.2434, 0.7004], ["Ga", 0.5106, 0.507, 0.6822], ["Y", 0.8518, 0.6223, 0.5713], ["O", 0.6206, 0.505, 0.6434], ["O", 0.6083, 0.4189, 0.7997], ["O", 0.6812, 0.5279, 0.951], ["O", 0.0757, 0.2036, 0.9419], ["Y", 0.1046, 0.7298, 0.5423], ["O", 0.6147, 0.05, 0.64], ["O", 0.0272, 0.5869, 0.5711], ["Y", 0.7425, 0.6275, 0.6762], ["O", 0.9973, 0.2429, 0.8505], ["O", 0.6892, 0.5636, 0.5466], ["O", 0.9079, 0.6752, 0.8624], ["O", 0.3897, 0.7189, 0.491], ["Y", 0.1871, 0.6967, 0.6836], ["Y", 0.1147, 0.8608, 0.8436], ["Y", 0.3587, 0.2041, 0.5626], ["O", 0.4058, 0.6853, 0.9331], ["Y", 0.7691, 0.151, 0.7341], ["O", 0.7065, 0.0421, 0.5418], ["Y", 0.7341, 0.3577, 0.6649], ["O", 0.2128, 0.5028, 0.7897], ["O", 0.142, 0.7827, 0.9016], ["Ga", 0.0697, 0.5441, 0.8044], ["O", 0.8464, 0.8872, 0.9814], ["Y", 0.0758, 0.6226, 0.8929], ["Y", 0.7203, 0.9318, 0.9378], ["O", 0.6814, 0.0788, 0.9801], ["Y", 0.9652, 0.261, 0.7813], ["O", 0.4415, 0.8124, 0.5656], ["O", 0.2254, 0.4022, 0.5728], ["O", 0.9699, 0.1315, 0.7278], ["O", 0.6303, 0.5975, 0.4723], ["O", 0.0723, 0.1072, 0.6486], ["O", 0.3767, 0.0377, 0.6449], ["Y", 0.5524, 0.7435, 0.8962], ["O", 0.3432, 0.8778, 0.9818], ["Y", 0.6861, 0.9178, 0.6778], ["O", 0.4711, 0.5716, 0.5691], ["O", 0.1719, 0.0211, 0.7083], ["O", 0.5833, 0.8239, 0.952], ["O", 0.1712, 0.284, 0.6875], ["O", 0.252, 0.5843, 0.8675], ["O", 0.8389, 0.4077, 0.9014], ["O", 0.2035, 0.5522, 0.9468], ["Y", 0.2111, 0.9698, 0.6412], ["O", 0.8283, 0.3129, 0.7433], ["O", 0.0722, 0.8313, 0.6719], ["Ga", 0.2695, 0.2185, 0.7942], ["O", 0.1467, 0.2573, 0.7654], ["O", 0.6773, 0.3624, 0.5026], ["Y", 0.7525, 0.775, 0.7642], ["Ga", 0.1431, 0.9844, 0.5485], ["O", 0.6303, 0.4815, 0.7187], ["O", 0.6193, 0.5766, 0.8739], ["O", 0.1133, 0.8862, 0.591], ["O", 0.4113, 0.4103, 0.7036], ["O", 0.6997, 0.8, 0.5192], ["O", 0.4278, 0.917, 0.7389], ["Y", 0.3392, 0.4901, 0.5348], ["Ga", 0.9318, 0.3578, 0.6054], ["O", 0.2191, 0.001, 0.8836], ["O", 0.897, 0.881, 0.7609], ["Ga", 0.6877, 0.3063, 0.8221], ["O", 0.2755, 0.7476, 0.7389], ["O", 0.6051, 0.289, 0.9512], ["O", 0.7394, 0.7843, 0.8996], ["O", 0.8603, 0.9372, 0.6728], ["Y", 0.8434, 0.9253, 0.5326], ["Y", 0.292, 0.849, 0.9211], ["O", 0.5356, 0.0213, 0.8243], ["O", 0.8118, 0.4408, 0.5989], ["O", 0.841, 0.3117, 0.9775], ["Y", 0.8011, 0.5914, 0.9057], ["O", 0.0222, 0.9991, 0.5163], ["Y", 0.2859, 0.6761, 0.7989], ["Ga", 0.8355, 0.8049, 0.8565], ["Y", 0.9931, 0.9467, 0.7134], ["Y", 0.2375, 0.4022, 0.7299], ["O", 0.6485, 0.194, 0.7878], ["O", 0.3961, 0.438, 0.4711], ["O", 0.0364, 0.4782, 0.853], ["O", 0.3107, 0.8132, 0.6517], ["O", 0.5777, 0.136, 0.4764], ["O", 0.5025, 0.0957, 0.5656], ["O", 0.2556, 0.2539, 0.8485], ["Ga", 0.5712, 0.0464, 0.5203], ["O", 0.1145, 0.5493, 0.7123], ["O", 0.4342, 0.8696, 0.8855], ["O", 0.405, 0.445, 0.9006], ["Y", 0.7059, 0.0434, 0.833], ["Ga", 0.1406, 0.5167, 0.5963], ["Y", 0.7063, 0.1378, 0.5977], ["O", 0.2162, 0.5957, 0.6336], ["O", 0.6986, 0.6266, 0.7951], ["Y", 0.7773, 0.481, 0.762], ["Y", 0.7564, 0.2325, 0.923], ["O", 0.9401, 0.9179, 0.8508], ["O", 0.363, 0.3355, 0.7818], ["O", 0.9276, 0.7883, 0.561], ["Y", 0.3736, 0.9913, 0.8447], ["O", 0.1069, 0.6878, 0.8191], ["O", 0.4691, 0.9505, 0.4973], ["Y", 0.6026, 0.4371, 0.5813], ["O", 0.0548, 0.4184, 0.6277], ["Ga", 0.3707, 0.8494, 0.519], ["O", 0.6181, 0.2826, 0.6175], ["Ga", 0.9678, 0.541, 0.7177], ["Y", 0.4768, 0.1883, 0.6602], ["Y", 0.324, 0.4314, 0.8373], ["O", 0.8442, 0.2278, 0.6353], ["O", 0.2241, 0.8765, 0.5195], ["O", 0.4367, 0.5812, 0.8164], ["O", 0.249, 0.6341, 0.559], ["O", 0.3486, 0.2581, 0.6226], ["Y", 0.4829, 0.949, 0.6085], ["O", 0.4451, 0.1811, 0.7232], ["Y", 0.9454, 0.8509, 0.6224], ["Ga", 0.1053, 0.1603, 0.7043], ["O", 0.7354, 0.8661, 0.8224], ["Ga", 0.7447, 0.506, 0.4971], ["O", 0.0075, 0.24, 0.5841], ["O", 0.3249, 0.08, 0.7901], ["O", 0.334, 0.2336, 0.4988], ["Ga", 0.3256, 0.5676, 0.914], ["O", 0.7441, 0.0657, 0.896], ["O", 0.9722, 0.4776, 0.7702], ["O", 0.8549, 0.6453, 0.7328], ["Ga", 0.9398, 0.9775, 0.7992], ["O", 0.8582, 0.6202, 0.5003], ["O", 0.5521, 0.8317, 0.6467], ["O", 0.427, 0.6252, 0.6717], ["O", 0.0894, 0.9685, 0.7896], ["O", 0.2207, 0.0858, 0.5772], ["Ga", 0.927, 0.3754, 0.86], ["O", 0.8709, 0.8836, 0.4712], ["O", 0.6508, 0.2897, 0.8733], ["O", 0.9455, 0.6405, 0.9431], ["Y", 0.4518, 0.7866, 0.6964], ["Y", 0.1691, 0.2752, 0.6217], ["O", 0.8279, 0.3658, 0.8179], ["O", 0.6707, 0.9964, 0.7352], ["Y", 0.5116, 0.0563, 0.76], ["Y", 0.2572, 0.935, 0.7563], ["O", 0.6525, 0.7578, 0.7112], ["Y", 0.5769, 0.4244, 0.91], ["Y", 0.5255, 0.3299, 0.7456], ["O", 0.8261, 0.7108, 0.6297], ["O", 0.8641, 0.4246, 0.4726], ["Y", 0.5625, 0.6905, 0.5273], ["Ga", 0.9537, 0.1295, 0.6158], ["O", 0.8556, 0.4807, 0.6883], ["Y", 0.5108, 0.3018, 0.4883], ["O", 0.8763, 0.015, 0.5951]]}, "structure_after_r2scan": {"lattice_angstrom": [[12.219, 0.0, 0.0], [0.0, 12.219, 0.0], [0.0, 0.0, 34.061]], "sites_fractional": [["In", 0.0004, 0.9758, 0.4535], ["In", 0.2704, 0.3008, 0.449], ["In", 0.9785, 0.5544, 0.4576], ["In", 0.2496, 0.7189, 0.4528], ["In", 0.4972, 0.0161, 0.4379], ["In", 0.7737, 0.2875, 0.4518], ["In", 0.5063, 0.5295, 0.4344], ["In", 0.7657, 0.746, 0.4633], ["As", 0.1131, 0.3989, 0.4113], ["As", 0.3605, 0.1426, 0.4013], ["As", 0.1394, 0.8713, 0.4079], ["As", 0.3675, 0.638, 0.3944], ["As", 0.6265, 0.3734, 0.4006], ["As", 0.8824, 0.1303, 0.4121], ["As", 0.6318, 0.8726, 0.4083], ["As", 0.8663, 0.6471, 0.4008], ["In", 0.0039, 0.2543, 0.3635], ["In", 0.2485, 0.0002, 0.359], ["In", 0.0067, 0.7578, 0.3598], ["In", 0.244, 0.4944, 0.3588], ["In", 0.5002, 0.2494, 0.357], ["In", 0.7528, 0.003, 0.3632], ["In", 0.5111, 0.7639, 0.3581], ["In", 0.7557, 0.5051, 0.3592], ["As", 0.125, 0.125, 0.3139], ["As", 0.375, 0.375, 0.3139], ["As", 0.125, 0.625, 0.3139], ["As", 0.375, 0.875, 0.3139], ["As", 0.625, 0.125, 0.3139], ["As", 0.875, 0.375, 0.3139], ["As", 0.625, 0.625, 0.3139], ["As", 0.875, 0.875, 0.3139], ["In", 0.0, 0.0, 0.269], ["In", 0.25, 0.25, 0.269], ["In", 0.0, 0.5, 0.269], ["In", 0.25, 0.75, 0.269], ["In", 0.5, 0.0, 0.269], ["In", 0.75, 0.25, 0.269], ["In", 0.5, 0.5, 0.269], ["In", 0.75, 0.75, 0.269], ["As", 0.125, 0.375, 0.2242], ["As", 0.375, 0.125, 0.2242], ["As", 0.125, 0.875, 0.2242], ["As", 0.375, 0.625, 0.2242], ["As", 0.625, 0.375, 0.2242], ["As", 0.875, 0.125, 0.2242], ["As", 0.625, 0.875, 0.2242], ["As", 0.875, 0.625, 0.2242], ["In", 0.0, 0.25, 0.1794], ["In", 0.25, 0.0, 0.1794], ["In", 0.0, 0.75, 0.1794], ["In", 0.25, 0.5, 0.1794], ["In", 0.5, 0.25, 0.1794], ["In", 0.75, 0.0, 0.1794], ["In", 0.5, 0.75, 0.1794], ["In", 0.75, 0.5, 0.1794], ["As", 0.125, 0.125, 0.1345], ["As", 0.375, 0.375, 0.1345], ["As", 0.125, 0.625, 0.1345], ["As", 0.375, 0.875, 0.1345], ["As", 0.625, 0.125, 0.1345], ["As", 0.875, 0.375, 0.1345], ["As", 0.625, 0.625, 0.1345], ["As", 0.875, 0.875, 0.1345], ["In", 0.0081, 0.9911, 0.0905], ["In", 0.2511, 0.2517, 0.088], ["In", 0.9975, 0.501, 0.0882], ["In", 0.2476, 0.7481, 0.0883], ["In", 0.5027, 0.9978, 0.0908], ["In", 0.7584, 0.245, 0.0909], ["In", 0.5016, 0.497, 0.0891], ["In", 0.7493, 0.7443, 0.0892], ["As", 0.115, 0.3683, 0.0397], ["As", 0.3882, 0.1299, 0.0412], ["As", 0.0998, 0.8498, 0.0403], ["As", 0.378, 0.6254, 0.0404], ["As", 0.6233, 0.3578, 0.0469], ["As", 0.9022, 0.1336, 0.0475], ["As", 0.613, 0.8619, 0.0465], ["As", 0.8565, 0.605, 0.0413], ["In", 0.9923, 0.2539, 0.9871], ["In", 0.261, 0.9726, 0.0196], ["In", 0.9301, 0.7396, 0.9872], ["In", 0.2259, 0.516, 0.0019], ["In", 0.5688, 0.1953, 0.9986], ["In", 0.7686, 0.9903, 0.0212], ["In", 0.4672, 0.7674, 0.9904], ["In", 0.7521, 0.4481, 0.9945], ["O", 0.2767, 0.8441, 0.8142], ["Y", 0.3626, 0.6728, 0.6063], ["O", 0.113, 0.6485, 0.4796], ["O", 0.4716, 0.3483, 0.5464], ["Ga", 0.5776, 0.5539, 0.8173], ["Y", 0.1234, 0.1613, 0.8811], ["O", 0.8497, 0.097, 0.7944], ["O", 0.6356, 0.2327, 0.6988], ["Ga", 0.5107, 0.5007, 0.6808], ["Y", 0.8534, 0.6157, 0.5696], ["O", 0.6224, 0.5004, 0.6422], ["O", 0.6027, 0.4112, 0.798], ["O", 0.6752, 0.5243, 0.9483], ["O", 0.0655, 0.1991, 0.9381], ["Y", 0.106, 0.7251, 0.5417], ["O", 0.6124, 0.0428, 0.6376], ["O", 0.0287, 0.5789, 0.5673], ["Y", 0.7439, 0.6198, 0.6738], ["O", 0.9933, 0.2373, 0.8468], ["O", 0.6895, 0.5609, 0.5443], ["O", 0.902, 0.6708, 0.8602], ["O", 0.3963, 0.7198, 0.4874], ["Y", 0.1829, 0.6914, 0.6813], ["Y", 0.1083, 0.8527, 0.8406], ["Y", 0.3584, 0.1992, 0.5617], ["O", 0.3977, 0.6784, 0.9313], ["Y", 0.7635, 0.1422, 0.7329], ["O", 0.7081, 0.0426, 0.539], ["Y", 0.7316, 0.3487, 0.6656], ["O", 0.2076, 0.493, 0.7871], ["O", 0.1358, 0.7741, 0.8983], ["Ga", 0.0649, 0.5347, 0.8018], ["O", 0.842, 0.8832, 0.9782], ["Y", 0.0688, 0.6145, 0.8909], ["Y", 0.714, 0.9258, 0.9355], ["O", 0.681, 0.0789, 0.9764], ["Y", 0.9583, 0.2565, 0.7784], ["O", 0.4425, 0.8086, 0.5636], ["O", 0.2227, 0.397, 0.5714], ["O", 0.9674, 0.1301, 0.7262], ["O", 0.6308, 0.5964, 0.4697], ["O", 0.0695, 0.0958, 0.6465], ["O", 0.3732, 0.0334, 0.6429], ["Y", 0.545, 0.7351, 0.8949], ["O", 0.3372, 0.8776, 0.9787], ["Y", 0.6837, 0.9111, 0.6756], ["O", 0.473, 0.567, 0.568], ["O", 0.172, 0.019, 0.707], ["O", 0.5747, 0.8215, 0.9494], ["O", 0.1707, 0.2791, 0.6853], ["O", 0.2444, 0.5752, 0.865], ["O", 0.8302, 0.4019, 0.8983], ["O", 0.197, 0.5444, 0.9446], ["Y", 0.208, 0.9648, 0.6402], ["O", 0.8203, 0.3077, 0.739], ["O", 0.0718, 0.8301, 0.6695], ["Ga", 0.267, 0.2085, 0.7917], ["O", 0.1439, 0.2412, 0.761], ["O", 0.6786, 0.3601, 0.4994], ["Y", 0.751, 0.7663, 0.7617], ["Ga", 0.1441, 0.9779, 0.5462], ["O", 0.6305, 0.4701, 0.7166], ["O", 0.6134, 0.5701, 0.8714], ["O", 0.1151, 0.8789, 0.588], ["O", 0.4109, 0.4032, 0.7014], ["O", 0.6968, 0.7999, 0.5173], ["O", 0.4227, 0.9087, 0.736], ["Y", 0.3393, 0.4838, 0.5351], ["Ga", 0.926, 0.3473, 0.6041], ["O", 0.2127, 0.9927, 0.88], ["O", 0.8888, 0.8808, 0.7555], ["Ga", 0.6812, 0.2984, 0.8207], ["O", 0.2722, 0.7377, 0.7364], ["O", 0.5989, 0.2849, 0.9495], ["O", 0.7309, 0.7801, 0.8968], ["O", 0.8572, 0.9351, 0.6694], ["Y", 0.8423, 0.9219, 0.5311], ["Y", 0.2845, 0.841, 0.9186], ["O", 0.53, 0.0122, 0.8218], ["O", 0.81, 0.4338, 0.594], ["O", 0.836, 0.3084, 0.9745], ["Y", 0.7947, 0.5849, 0.9029], ["O", 0.0224, 0.9927, 0.5141], ["Y", 0.28, 0.6679, 0.7968], ["Ga", 0.8294, 0.8003, 0.8544], ["Y", 0.9909, 0.9493, 0.7099], ["Y", 0.238, 0.3974, 0.7271], ["O", 0.6427, 0.1867, 0.7858], ["O", 0.3956, 0.4341, 0.4696], ["O", 0.028, 0.4723, 0.8504], ["O", 0.3094, 0.8065, 0.6499], ["O", 0.5764, 0.1335, 0.4744], ["O", 0.5019, 0.0899, 0.5639], ["O", 0.2481, 0.2461, 0.8452], ["Ga", 0.5717, 0.0427, 0.5188], ["O", 0.1122, 0.5413, 0.7088], ["O", 0.4252, 0.8562, 0.8817], ["O", 0.3998, 0.4382, 0.8974], ["Y", 0.7001, 0.0361, 0.8305], ["Ga", 0.1339, 0.5056, 0.5957], ["Y", 0.704, 0.1329, 0.5963], ["O", 0.2101, 0.5951, 0.6294], ["O", 0.6895, 0.6198, 0.7919], ["Y", 0.772, 0.4741, 0.7611], ["Y", 0.7485, 0.2232, 0.9217], ["O", 0.9349, 0.9114, 0.8471], ["O", 0.3578, 0.327, 0.7792], ["O", 0.9272, 0.7826, 0.5587], ["Y", 0.3677, 0.9821, 0.8423], ["O", 0.1, 0.6799, 0.8148], ["O", 0.4679, 0.9493, 0.4952], ["Y", 0.6062, 0.4336, 0.5809], ["O", 0.05, 0.4081, 0.6259], ["Ga", 0.3726, 0.8459, 0.5173], ["O", 0.617, 0.2776, 0.6163], ["Ga", 0.9658, 0.528, 0.7152], ["Y", 0.4729, 0.1826, 0.659], ["Y", 0.3176, 0.423, 0.835], ["O", 0.8419, 0.2222, 0.6332], ["O", 0.2254, 0.8715, 0.5153], ["O", 0.4298, 0.5715, 0.813], ["O", 0.2561, 0.6346, 0.5541], ["O", 0.3441, 0.2519, 0.621], ["Y", 0.4798, 0.9441, 0.6074], ["O", 0.438, 0.1744, 0.7217], ["Y", 0.9442, 0.8463, 0.6203], ["Ga", 0.1118, 0.1604, 0.7094], ["O", 0.7321, 0.86, 0.8188], ["Ga", 0.744, 0.5043, 0.4949], ["O", 0.0038, 0.2311, 0.5819], ["O", 0.3202, 0.0695, 0.7874], ["O", 0.3335, 0.2315, 0.4977], ["Ga", 0.3188, 0.5599, 0.9116], ["O", 0.7381, 0.0584, 0.8933], ["O", 0.9708, 0.4628, 0.7672], ["O", 0.8516, 0.6321, 0.7316], ["Ga", 0.9337, 0.9708, 0.7957], ["O", 0.8566, 0.6193, 0.4979], ["O", 0.5495, 0.8245, 0.6444], ["O", 0.4257, 0.6168, 0.6688], ["O", 0.0829, 0.9583, 0.7856], ["O", 0.2209, 0.0804, 0.5742], ["Ga", 0.9204, 0.3675, 0.8577], ["O", 0.8666, 0.884, 0.4681], ["O", 0.6436, 0.2811, 0.8717], ["O", 0.938, 0.6346, 0.9406], ["Y", 0.4505, 0.7776, 0.6947], ["Y", 0.164, 0.2635, 0.6205], ["O", 0.8216, 0.3569, 0.8152], ["O", 0.6626, 0.991, 0.7321], ["Y", 0.5048, 0.0477, 0.7578], ["Y", 0.2524, 0.9234, 0.7538], ["O", 0.653, 0.7502, 0.7085], ["Y", 0.5714, 0.4179, 0.9079], ["Y", 0.5221, 0.3209, 0.744], ["O", 0.8282, 0.7038, 0.6275], ["O", 0.8602, 0.4269, 0.4665], ["Y", 0.5625, 0.6871, 0.5264], ["Ga", 0.9519, 0.1209, 0.6143], ["O", 0.8575, 0.4746, 0.6828], ["Y", 0.5112, 0.2983, 0.4884], ["O", 0.8746, 0.0079, 0.5922]]}, "definitions": "The barrier for holes is the channel's valence edge less the insulator's, and that for electrons is the insulator's conduction edge less the channel's. By our own rule, the glass's valence edge passes over one filled level for every 20 anions, which in oxides usually puts it 0.2 to 0.7 eV under the highest, and with nitrogen can put it further. Its conduction edge passes over up to as many empty levels that are spread over fewer than ten atoms.", "run_times": ["r²SCAN and HSE06 on the channel's crystal in our DFT code (8 atoms): 52 s on 16 vCPUs (AMD EPYC).", "melt, quench and vibrations of the glass with PET-MAD, 6 runs (100 atoms): 1,458 to 2,044 s each on 4 vCPUs (AMD EPYC).", "r²SCAN relaxation of the glass in our DFT code, 6 runs (100 atoms): 153 to 437 s each on 16 vCPUs (AMD EPYC, Intel Xeon).", "levels of the glass in our DFT code, once with HSE06 and twice with dielectric-dependent PBE0, 6 runs (100 atoms): 248 to 917 s each on 16 vCPUs (AMD EPYC, Intel Xeon).", "melt and quench of the insulator on the channel with PET-MAD, 10 runs (250 atoms): 782 to 4,488 s each on 16 vCPUs (AMD EPYC, Intel Xeon).", "r²SCAN relaxation of the stack in our DFT code, 10 runs (250 atoms): 292 to 782 s each on 16 vCPUs (AMD EPYC, Intel Xeon)."]}